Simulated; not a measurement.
{"formula": "Ca5LaS6", "space_group": "C2/m", "property": "orbital make-up of the electronic states", "method": {"name": "r²SCAN, with Löwdin's projections of the states", "program": "our DFT code", "known_error": "In our tests on 61 crystals, our DFT code and VASP agreed within 0.05 eV on a centre and 1 point on a share nine times in ten, but another choice of orbitals often changes a share by 10 to 60% of itself, and typically moves a centre by 0.1 eV, or by 0.3 for an early metal's d and 0.7 for a metal's p."}, "notes": ["Our DFT code projects the states on free atoms' orbitals, made orthogonal by Löwdin's method, and our own script averages over energy, so counts and shares are approximate.", "A shell's centre is the mean energy of the middle 80% of its filled states, over all its element's atoms, and its marks are the means around their 10% and 90% points. Its count includes its share of the bonds, so a formally empty shell has one too.", "Energies are from the Fermi level, and states are counted down to −12 eV, or −17 for La 5d and S 3p. A shell may have gaps between its marks, so its centre is a mean and needn't be a level. Weight in a distant band can pull a mark far out, and the centre too.", "Densities of states are of both spins, and are converged to about 5%, except beside narrow peaks and in dips. Those at the Fermi level are averaged over about 0.1 eV, so beside a steep edge they take in its tail.", "The rest of the states lies in shells that aren't named, such as most elements' outer s, or in no orbital, as between the atoms. Most metals' empty p shells aren't projected on, so their neighbours' counts and shares take in part of that weight.", "The empty d shell of Ca is projected on for the shares, and not for the counts.", "The d shells of Ca and La are wide enough to take in part of the neighbours' states, so their weight in the filled states and at the Fermi level can be too high.", "The f shell of La is empty in the free atom, so its count is mixed in from other states, and its weight in the filled states and at the Fermi level depends much on the projection."], "values": {"filled_shells": {"La 5d": {"electrons_per_atom": 2.1, "centre_eV": null, "lower_mark_eV": null, "upper_mark_eV": -0.3}, "La 4f": {"electrons_per_atom": 0.2, "centre_eV": -4.04, "lower_mark_eV": -5.0, "upper_mark_eV": -1.8}, "S 3p": {"electrons_per_atom": 5.2, "centre_eV": -4.58, "lower_mark_eV": -5.6, "upper_mark_eV": -3.9}}, "states_at_the_fermi_level_per_eV_per_atom": 0.2, "mean_states_per_eV_per_atom_in_ranges_from_the_fermi_level": {"−1.5 to 0 eV": 0.056, "−0.3 to 0 eV": 0.17, "0 to 0.3 eV": 0.26, "0 to 1.5 eV": 1.05}, "shares_at_the_fermi_level_percent": {"Ca 3d": 55, "La 5d": 31, "S 3p": 5, "La 4f": 3, "the rest": 6}, "states_at_the_fermi_level_per_eV_per_atom_of_its_element": {"Ca 3d": 0.27, "La 5d": 0.76, "La 4f": 0.077, "S 3p": 0.022}}, "structure": {"cell": {"a": 7.017, "b": 12.149, "c": 7.013, "beta": 109.46}, "sites": [["Ca", "2a", 0, 0, 0], ["Ca", "4g", 0, 0.3331, 0], ["Ca", "4h", 0, 0.1667, 0.5], ["La", "2d", 0, 0.5, 0.5], ["S", "4i", 0.2468, 0, 0.753], ["S", "8j", 0.247, 0.1688, 0.2477]], "relaxed_in": "r²SCAN", "starting_structure": "a calculated one from the Alexandria database"}, "ground_state": {"method": "r²SCAN", "program": "our DFT code", "energy_above_hull_meV_per_atom": 40, "magnetic_order": "none"}, "notes_on_the_results": {"notes": ["Part of La 5d lies far down, among the s bands, which pull its lower mark down to −13.0 eV, and can pull its centre too, which comes out at −5.04 eV, so neither is given as a value.", "Within 1.5 eV of the Fermi level the density of states, per eV and atom and averaged over about 0.1 eV, is highest (3.67) at +1.35 eV. It stays above half of that from +1.18 to +1.48 eV. Unaveraged, it is under 0.002, as in a gap or a very light band, from about −3.24 to −0.69 eV.", "The remaining notes are on the crystal's structure and ground state.", "The ground state's Fermi level lies about 0.7 eV above a gap of about 2.6 eV, with 1 electron between them for every 12 atoms."]}, "run_times": {"this_property": ["Our DFT code, r²SCAN single point with density of states, 2 runs (12 atoms, 6×6×6 k-mesh, 1,440-point k-mesh for the density of states): 43 to 62 s each on 16 vCPUs (AMD EPYC).", "Of these, the runs added for the analysis of the shells (methods run: r²SCAN) used 17 vCPU-minutes.", "Of these, the runs added for the analysis of the Fermi level (methods run: r²SCAN) used 11 vCPU-minutes.", "A calculation may also rest on runs that weren't added for it."]}}